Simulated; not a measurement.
{"formula": "CoV3O8", "space_group": "P1", "property": "electric field gradients and quadrupole couplings", "method": {"name": "r²SCAN+U (U = 2.3 eV on Co and 1 eV on V)", "program": "dft", "known_error": "In our tests on 74 crystals, none a known magnet or with a U, 83 quadrupole couplings lay typically 10% from the measured ones, but small ones can be far off, and in four salts with nearly degenerate d orbitals Fe's Mössbauer splittings were mostly 1.6 to 3 times too large."}, "notes": ["The gradients are for atoms at rest. Vzz is the tensor's principal value of largest size. A coupling is the size of eQVzz/h, for the isotope's tabulated quadrupole moment Q (Stone, IAEA, INDC(NDS)-0833, 2021). A site's number counts its element's sites in the structure's order.", "The gradients are those of the magnetic state, whose order, uneven filling of the orbitals or slight distortion can give a site a gradient or an asymmetry that the structure's symmetry forbids. Where it makes a site's atoms differ, the largest is given. An NQR line leaves out the hyperfine field of that order, which would split it.", "The remaining notes are on the crystal's structure and ground state.", "In our tests on oxides, the gap in r²SCAN with a U missed measured ones by 0.5 eV on average, and was about as often too wide as too narrow.", "r²SCAN+U can choose the wrong magnetic order, or give one to a crystal that really has none."], "caution": "Some of these results are doubtful; see the notes after them.", "values": {"sites": {"Co": {"Vzz_1e21_V_per_m2": -0.48, "asymmetry": 0.36, "isotope": "59Co", "quadrupole_coupling_size_MHz": 4.86, "highest_NQR_line_MHz": 1.03}, "V1": {"Vzz_1e21_V_per_m2": -2.85, "asymmetry": 0.88, "Vzz_axis": "at 33° to its shortest bond (to O)", "isotope": "51V", "quadrupole_coupling_size_MHz": 3.58, "highest_NQR_line_MHz": 0.703}, "V2": {"Vzz_1e21_V_per_m2": 2.57, "asymmetry": 0.92, "Vzz_axis": "at 89° to its shortest bond (to O)", "isotope": "51V", "quadrupole_coupling_size_MHz": 3.23, "highest_NQR_line_MHz": 0.629}, "V3": {"Vzz_1e21_V_per_m2": -6.27, "asymmetry": 0.43, "Vzz_axis": "at 57° to its shortest bond (to O)", "isotope": "51V", "quadrupole_coupling_size_MHz": 7.89, "highest_NQR_line_MHz": 1.66}, "O1": {"Vzz_1e21_V_per_m2": -3.39, "asymmetry": 1.0, "isotope": "17O", "quadrupole_coupling_size_MHz": 2.1, "highest_NQR_line_MHz": 0.556}, "O2": {"Vzz_1e21_V_per_m2": -3.26, "asymmetry": 0.92, "isotope": "17O", "quadrupole_coupling_size_MHz": 2.02, "highest_NQR_line_MHz": 0.541}, "O3": {"Vzz_1e21_V_per_m2": -3.09, "asymmetry": 0.93, "isotope": "17O", "quadrupole_coupling_size_MHz": 1.92, "highest_NQR_line_MHz": 0.512}, "O4": {"Vzz_1e21_V_per_m2": 4.28, "asymmetry": 0.1, "isotope": "17O", "quadrupole_coupling_size_MHz": 2.65, "highest_NQR_line_MHz": 0.793}, "O5": {"Vzz_1e21_V_per_m2": 4.23, "asymmetry": 0.08, "isotope": "17O", "quadrupole_coupling_size_MHz": 2.62, "highest_NQR_line_MHz": 0.785}, "O6": {"Vzz_1e21_V_per_m2": 4.36, "asymmetry": 0.12, "isotope": "17O", "quadrupole_coupling_size_MHz": 2.7, "highest_NQR_line_MHz": 0.808}, "O7": {"Vzz_1e21_V_per_m2": -3.29, "asymmetry": 0.96, "isotope": "17O", "quadrupole_coupling_size_MHz": 2.04, "highest_NQR_line_MHz": 0.543}, "O8": {"Vzz_1e21_V_per_m2": 4.07, "asymmetry": 0.22, "isotope": "17O", "quadrupole_coupling_size_MHz": 2.52, "highest_NQR_line_MHz": 0.748}}}, "structure": {"cell": {"a": 5.721, "b": 5.799, "c": 7.907, "alpha": 89.77, "beta": 89.67, "gamma": 89.74}, "sites": [["Co", "1a", 0, 0, 0], ["V", "1a", 0.0654, 0.5022, 0.7488], ["V", "1a", 0.4976, -0.0134, 0.2528], ["V", "1a", 0.5682, 0.4857, 0.5003], ["O", "1a", 0.0223, 0.2957, 0.8906], ["O", "1a", 0.0504, 0.7608, 0.8366], ["O", "1a", 0.2278, 0.9835, 0.1771], ["O", "1a", 0.3449, 0.4632, 0.6534], ["O", "1a", 0.5346, 0.7514, 0.3948], ["O", "1a", 0.5432, 0.2445, 0.3671], ["O", "1a", 0.693, 0.9699, 0.0982], ["O", "1a", 0.8511, 0.4822, 0.5884]], "relaxed_in": "r²SCAN+U (U = 2.3 eV on Co and 1 eV on V)", "starting_structure": "a calculated one from the Alexandria database"}, "ground_state": {"method": "r²SCAN+U", "program": "dft", "energy_above_hull_meV_per_atom": 78, "magnetic_order": "antiferromagnetic"}, "notes_on_the_results": {"notes": ["By Löwdin's projections, V1's d orbitals hold 3.23 electrons, and dxy + dx²−y² − (dxz + dyz)/2 − dz² is −0.11, with z along the axis of Vzz; V2's d orbitals hold 3.23 electrons, and dxy + dx²−y² − (dxz + dyz)/2 − dz² is +0.11, with z along the axis of Vzz; V3's d orbitals hold 3.19 electrons, and dxy + dx²−y² − (dxz + dyz)/2 − dz² is −0.47, with z along the axis of Vzz. These counts move charge from anions to cations, so they compare only between sites with like neighbours, and to about 0.03 electron. A positive imbalance makes Vzz more positive, but uneven p orbitals, which aren't counted, often outweigh it.", "Where the asymmetry is near 1, Vzz's sign and axis say little.", "The remaining notes are on the crystal's structure and ground state.", "The crystal lies 78 meV per atom above another structure of this formula, one from the Materials Project in space group Iba2.", "The electrons with a U may settle in several states, and this is the lowest that a search found in this cell."]}, "run_times": {"this_property": ["r²SCAN+U single point with electric field gradients (24 atoms, 90 k-points, spin-polarised): 67 s on 16 vCPUs (AMD EPYC).", "r²SCAN+U single point (24 atoms, 90 k-points, spin-polarised): 78 s on 16 vCPUs (AMD EPYC).", "Together these used 39 vCPU-minutes."]}}